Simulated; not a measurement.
{"formula": "La2FePt3Ge4", "space_group": "P-4m2", "property": "electric field gradients and quadrupole couplings", "method": {"name": "r²SCAN", "program": "dft", "known_error": "These runs use the DFT code's usual PAW data, as the ground state did."}, "notes": ["The gradients are for atoms at rest. Vzz is the tensor's principal value of largest size. A coupling is the size of eQVzz/h, for the isotope's tabulated quadrupole moment Q (Stone, IAEA, INDC(NDS)-0833, 2021). A site's number counts its element's sites in the structure's order.", "Spin–orbit coupling is left out, which can move the gradients at and beside Pt. In our tests it moved some heavy elements' by next to nothing, and Bi's in Bi₂Se₃ by over half.", "The gradients are those of the magnetic state, whose order, uneven filling of the orbitals or slight distortion can give a site a gradient or an asymmetry that the structure's symmetry forbids. Where it makes a site's atoms differ, the largest is given. An NQR line leaves out the hyperfine field of that order, which would split it.", "The remaining notes are on the crystal's structure and ground state.", "r²SCAN puts the magnetic metals Cr, Fe and Co too low in energy beside many of their compounds, so one that has been made can seem unstable, most of all where that element is among its competing phases.", "r²SCAN can give a metal moments that are too large, or that the real one lacks, and can choose the wrong order."], "caution": "Some of these results are doubtful; see the notes after them.", "values": {"sites": {"La": {"Vzz_1e21_V_per_m2": 3.53, "asymmetry": 0.26, "isotope": "139La", "quadrupole_coupling_size_MHz": 17.6, "highest_NQR_line_MHz": 3.74}, "Fe": {"Vzz_1e21_V_per_m2": -4.39, "asymmetry": 0.0}, "Pt1": {"Vzz_1e21_V_per_m2": 3.49, "asymmetry": 0.0, "Vzz_axis": "along c"}, "Pt2": {"Vzz_1e21_V_per_m2": -2.91, "asymmetry": 0.1, "Vzz_axis": "along c (towards a neighbouring Ge)"}, "Ge1": {"Vzz_1e21_V_per_m2": -7.76, "asymmetry": 0.0, "isotope": "73Ge", "quadrupole_coupling_size_MHz": 36.8, "highest_NQR_line_MHz": 6.13}, "Ge2": {"Vzz_1e21_V_per_m2": -7.98, "asymmetry": 0.0, "isotope": "73Ge", "quadrupole_coupling_size_MHz": 37.8, "highest_NQR_line_MHz": 6.3}, "Ge3": {"Vzz_1e21_V_per_m2": -2.9, "asymmetry": 0.05, "isotope": "73Ge", "quadrupole_coupling_size_MHz": 13.7, "highest_NQR_line_MHz": 2.29}}}, "structure": {"cell": {"a": 4.346, "c": 10.192}, "sites": [["La", "2g", 0, 0.5, 0.2519], ["Fe", "1a", 0, 0, 0], ["Pt", "1b", 0.5, 0.5, 0], ["Pt", "2g", 0, 0.5, 0.6241], ["Ge", "1c", 0.5, 0.5, 0.5], ["Ge", "1d", 0, 0, 0.5], ["Ge", "2g", 0, 0.5, 0.8724]], "relaxed_in": "r²SCAN", "starting_structure": "a calculated one from the Alexandria database"}, "ground_state": {"method": "r²SCAN", "program": "dft", "energy_above_hull_meV_per_atom": 28, "magnetic_order": "antiferromagnetic"}, "notes_on_the_results": {"notes": ["By Löwdin's projections in the DFT code, Pt1's d orbitals hold 8.99 electrons, and dxy + dx²−y² − (dxz + dyz)/2 − dz² is −0.05, with z along the axis of Vzz; Pt2's d orbitals hold 8.93 electrons, and dxy + dx²−y² − (dxz + dyz)/2 − dz² is −0.07, with z along the axis of Vzz. These counts move charge from anions to cations, so they compare only between sites with like neighbours, and to about 0.03 electron. A positive imbalance makes Vzz more positive, but uneven p orbitals, which aren't counted, often outweigh it.", "The gradient at Pt1 and Pt2 is what is left of large parts that cancel.", "At La, Fe, Ge1, Ge2 and Ge3, a coarser mesh of k-points may change the gradient by up to a quarter, or by 0.04 × 10²¹ V/m² where it is small.", "We haven't compared a gradient at Pt1 and Pt2 with measurement, so the known error doesn't cover it."]}, "run_times": {"this_property": ["r²SCAN single point with electric field gradients (20 atoms, 512 k-points, spin-polarised): 7.2 min on 16 vCPUs (Intel Xeon).", "r²SCAN single point with electric field gradients on a coarser k-mesh as a check (20 atoms, 256 k-points, spin-polarised): 4.1 min on 4 vCPUs (Intel Xeon).", "r²SCAN single point (20 atoms, 256 k-points, spin-polarised): 2.8 min on 16 vCPUs (AMD EPYC).", "Together these used 2.9 vCPU-hours."]}}